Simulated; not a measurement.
{"material": "bilayer TaNiTe₂", "family": "van der Waals bilayers", "design": {"layer": "TaNiTe2"}, "joint": "bilayer TaNiTe₂", "method": "Two layers in vacuum, at 0 K, with their atoms and lattice relaxed in r²SCAN+rVV10 (PAW, 500 eV, and 700 eV for the lattice). They are also pressed up to 1.2 Å closer and relaxed again, and the lower minimum is kept. Stiffnesses are those between the layers' centres of mass, with each plane of atoms free to move as a whole, and that for shear is the mean of two directions. The parted layers keep the joint's lattice. Where a crystal has two unlike gaps that alternate, only one is calculated. Band gaps are found on a k-mesh, where any spin–orbit shift is r²SCAN's, and any shift to HSE06 is interpolated from a mesh that may be coarser. Energies and forces have no spin–orbit coupling or dipole correction. No other stacking, magnetic order or charge-density wave is sought.", "check_against_measurements": {"summary": "Against the shear modes of few-layer graphene, hBN and 18 stacks of chalcogenides, measured by Raman scattering or pump and probe, the mean shear stiffness was 38% off in a change between two of them, and it met the check's bar only without Bi₂Te₃ (Zhao et al., 2014), which had been set aside beforehand. It was too low in every case, and by 26 to 62% in the tellurides, among them MnBi₂Te₄ (Bartram et al., 2022), the only magnet or ternary, and one crystal's softer direction was threefold off (Froehlicher et al., 2017). Against breathing modes the normal stiffness was too low in 17 of 20 crystals, and most of its error is from Bi₂Te₃ and MnBi₂Te₄, whose measurements others contradict. The gap was 0.15 Å wider on average than 26 bulk crystals' (Crystallography Open Database), or 0.08 Å without the four whose outermost atoms are pnictogens. The work of separation missed its bar, and at 0.19 J/m² off in a change did no better than predicting none.", "properties": {"shear stiffness": {"bar": "met", "least_change_taken_as_resolved": "40%"}, "normal stiffness": {"bar": "missed, with an error in a change of 76% on all 20 crystals, against a bar of 28%, and 104% for predicting no change", "least_change_taken_as_resolved": "80%"}, "gap between the layers": {"bar": "missed, with an error in a change of 0.33 Å, against a bar of 0.15, and 0.64 for predicting no change", "least_change_taken_as_resolved": "0.35 Å"}}, "failed": {"work of separation": "an error in a change of 0.19 J/m², against a bar of 0.10 and 0.19 for predicting no change"}}, "caution": "Some of these results are doubtful; see the notes after them.", "start": "The layers began as they lie in a library's structure of the crystal, in space group 53, which a learned potential had relaxed. Their gap began at 2.91 Å. Once relaxed, they were pressed 1.2 Å closer and relaxed again, which led to the same energy, within 0.002 J/m².", "spins": "The calculation has no spin polarisation, since parallel spins didn't lower the energy of one layer, as it began, by over 5 meV a cell.", "k_mesh": [9, 7], "values": {"normal_stiffness_GPa_per_nm": 61.9, "breathing_mode_per_cm": 22.8, "breathing_mode_share_of_rigid_motion": 1.0, "shear_stiffness_GPa_per_nm": 16.8, "shear_modes_per_cm": [8.0, 14.7], "gap_between_outermost_nuclei_angstrom": 2.697, "nearest_atoms": "Te–Te", "nearest_distance_angstrom": 3.92, "work_of_separation_J_per_m2": 0.386, "rigid_pull_angstrom_and_J_per_m2": [[-0.3525, 0.0578], [-0.1725, 0.0116], [0.0075, 0.0], [0.1875, 0.0096], [0.3675, 0.0312], [0.5475, 0.0589], [0.7275, 0.0889], [0.9075, 0.119], [1.0875, 0.1476]], "one_layer_as_it_lies_in_the_joint": {"method": "HSE06 plus r²SCAN's spin–orbit shift", "band_gap_eV": 0}, "bilayer": {"method": "HSE06 plus r²SCAN's spin–orbit shift", "band_gap_eV": 0}}, "structure_before_relaxing": {"lattice_angstrom": [[6.2756, 0.0, 0.0], [0.0, 7.9402, 0.0], [0.0, 0.0, 27.0]], "symbols": ["Ta", "Ni", "Te", "Te", "Ni", "Ta", "Te", "Te", "Ni", "Te", "Te", "Ni", "Ta", "Ta", "Te", "Te", "Ta", "Ni", "Te", "Te", "Ni", "Ta", "Te", "Te", "Ni", "Te", "Te", "Ni", "Ta", "Ta", "Te", "Te"], "positions_angstrom": [[3.138, 1.644, 9.723], [2.249, 3.97, 8.859], [4.726, 3.97, 8.098], [1.569, 1.985, 7.399], [4.027, 3.97, 10.587], [0.0, 2.326, 9.723], [4.707, 1.985, 12.047], [1.549, 3.97, 11.348], [0.889, 0.0, 8.859], [4.687, 0.0, 8.098], [1.589, 0.0, 11.348], [5.387, 0.0, 10.587], [3.138, 6.296, 9.723], [0.0, 5.614, 9.723], [1.569, 5.955, 7.399], [4.707, 5.955, 12.047], [3.138, 1.644, 17.277], [2.249, 3.97, 16.413], [4.726, 3.97, 15.652], [1.569, 1.985, 14.953], [4.027, 3.97, 18.141], [0.0, 2.326, 17.277], [4.707, 1.985, 19.601], [1.549, 3.97, 18.902], [0.889, 0.0, 16.413], [4.687, 0.0, 15.652], [1.589, 0.0, 18.902], [5.387, 0.0, 18.141], [3.138, 6.296, 17.277], [0.0, 5.614, 17.277], [1.569, 5.955, 14.953], [4.707, 5.955, 19.601]], "layer": [0, 0, 0, 0, 0, 0, 0, 0, 0, 0, 0, 0, 0, 0, 0, 0, 1, 1, 1, 1, 1, 1, 1, 1, 1, 1, 1, 1, 1, 1, 1, 1]}, "structure": {"lattice_angstrom": [[6.2324, 0.0, 0.0], [0.0, 7.878, 0.0], [0.0, 0.0, 27.0]], "symbols": ["Ta", "Ni", "Te", "Te", "Ni", "Ta", "Te", "Te", "Ni", "Te", "Te", "Ni", "Ta", "Ta", "Te", "Te", "Ta", "Ni", "Te", "Te", "Ni", "Ta", "Te", "Te", "Ni", "Te", "Te", "Ni", "Ta", "Ta", "Te", "Te"], "positions_angstrom": [[3.118, 1.619, 9.822], [2.225, 3.939, 8.969], [4.686, 3.939, 8.166], [1.558, 1.969, 7.499], [4.019, 3.939, 10.676], [-0.002, 2.32, 9.822], [4.674, 1.969, 12.148], [1.557, 3.939, 11.455], [0.891, 0.0, 8.969], [4.663, 0.0, 8.166], [1.56, 0.0, 11.455], [5.33, 0.0, 10.676], [3.118, 6.259, 9.822], [-0.002, 5.558, 9.822], [1.558, 5.908, 7.499], [4.674, 5.908, 12.148], [3.115, 1.619, 17.171], [2.213, 3.939, 16.316], [4.676, 3.939, 15.538], [1.558, 1.969, 14.845], [4.007, 3.939, 18.023], [0.002, 2.32, 17.171], [4.674, 1.969, 19.494], [1.546, 3.939, 18.826], [0.903, 0.0, 16.316], [4.673, 0.0, 15.538], [1.57, 0.0, 18.826], [5.342, 0.0, 18.023], [3.115, 6.259, 17.171], [0.002, 5.558, 17.171], [1.558, 5.908, 14.845], [4.674, 5.908, 19.494]], "layer": [0, 0, 0, 0, 0, 0, 0, 0, 0, 0, 0, 0, 0, 0, 0, 0, 1, 1, 1, 1, 1, 1, 1, 1, 1, 1, 1, 1, 1, 1, 1, 1]}, "notes_on_the_results": {"warnings": ["The lack of a band gap may be false. Many crystals with a partly filled d shell owe theirs to opposed spins, ordered orbitals or a distortion, and none of those was sought."]}, "run_times": ["r²SCAN+rVV10 single points, 2 runs (16 atoms): 25 to 85 s each on 16 vCPUs (AMD EPYC, Intel Xeon).", "r²SCAN+rVV10 relaxation of the lattice in the DFT code, 2 runs (32 atoms): 347 to 996 s each on 16 vCPUs (AMD EPYC, Intel Xeon).", "r²SCAN+rVV10 relaxation, 3 runs (16 to 32 atoms): 36 to 154 s each on 16 vCPUs (AMD EPYC, Intel Xeon).", "r²SCAN+rVV10 single points, 16 runs (32 atoms): 143 to 909 s each on 16 vCPUs (AMD EPYC, Intel Xeon).", "r²SCAN+rVV10 band edges, 4 runs (16 to 32 atoms): 24 to 88 s each on 16 vCPUs (AMD EPYC, Intel Xeon).", "r²SCAN spin–orbit band edges, 2 runs (16 to 32 atoms): 133 to 388 s each on 60 vCPUs (AMD EPYC).", "HSE06 band edges, 2 runs (16 to 32 atoms): 224 to 443 s each on 16 vCPUs (AMD EPYC)."]}